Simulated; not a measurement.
{"series": "on several surfaces: first In(acac)₃ binds at X–H and loses acac as Hacac; and in this step H₂O replaces the grafted group's acac with OH, releasing Hacac", "what_changes": "the surface", "about": "These values are gathered from the members' own records, and the series may have further members that aren't given here. A pair of members is compared in the methods that have both. The methods disagree on it if two put it in opposite orders, each by more than any stated margin, and it's otherwise too close to tell if one is within that margin. Signs are counted likewise. A percentage is null where the mean size is within the margin. Agreement between methods doesn't show that they're right.", "quantities": [{"quantity": "the barrier from the lowest earlier minimum on the surface to the saddle, in eV"}, {"quantity": "the largest rise on the whole way from the reactants to the products, any desorption included, in eV"}, {"quantity": "the saddle's energy from the gas, in eV"}, {"quantity": "the adsorption energy, in eV", "methods_and_checks": ["Plane-wave PAW DFT on slabs in the DFT code, with no zero-point terms. A learned potential proposed the structures, r²SCAN+rVV10 converged them, and any other method is a single point on those. This sort of step missed our check against measurements. Against 4 measured apparent activation energies, of silanes with silica's OH and of water with Al–CH₃, with zero-point terms added, r²SCAN+rVV10 was off by 0.27 eV on average (31% of their mean size), and too low in 2. On the same structures the error was 0.26 eV (30%) in HSE06-D3(BJ), 0.28 eV (33%) in rev-vdW-DF2, 0.48 eV (56%) in RPBE. Of 5 differences over 0.3 eV between those cases, r²SCAN+rVV10 had the right sign in 3, and was off by 0.45 eV (55%) on average. One reference was measured in supercritical CO₂, and one is our slope through two measured rates. No barrier of a metal precursor, or on a nitride, was checked. As a rough test of energies, one molecule's ligand exchanges in r²SCAN+rVV10 released this share of a whole cycle's measured heat, which includes the film's condensation: 72% for Al₂O₃. RPBE has no dispersion term, so can put a state that dispersion binds, as it does a large adsorbed molecule, far too high. The methods' agreement is therefore also counted without it."], "members": [{"member": "amorphous InGaZnO₄ with 6.9 OH per nm²", "note": "Its own record lists a doubt. Its largest rise ends at a product far above its lowest. It lies at whichever site of one amorphous patch its own search chose, so a difference from another member can be that of their sites.", "r²SCAN+rVV10": -0.96, "HSE06-D3(BJ)": -0.94, "rev-vdW-DF2": -0.9, "RPBE": -0.65, "ωB97M-V": -0.92}, {"member": "hydroxylated bixbyite In₂O₃(111), with 3.4 bridging OH per nm²", "note": "Its own record lists a doubt.", "r²SCAN+rVV10": -1.31, "HSE06-D3(BJ)": -1.2, "rev-vdW-DF2": -1.11, "RPBE": -0.53}, {"member": "hydroxylated rutile SnO₂(110), with 4.7 terminal OH and 4.7 bridging OH per nm²", "note": "Its own record lists a doubt.", "r²SCAN+rVV10": -0.79, "HSE06-D3(BJ)": -0.74, "rev-vdW-DF2": -0.73, "RPBE": -0.27}, {"member": "hydroxylated wurtzite ZnO(0001), with 5.6 bridging OH per nm²", "note": "Its own record lists a doubt. In its adsorbed state a bond of the surface's own has already changed.", "r²SCAN+rVV10": -1.14, "HSE06-D3(BJ)": -1.07, "rev-vdW-DF2": -1.04, "RPBE": -0.48, "ωB97M-V": -1.03}, {"member": "hydroxylated β-Ga₂O₃(010), with 5.8 terminal OH and 5.8 bridging OH per nm²", "note": "Its own record lists a doubt. In its adsorbed state a bond of the surface's own has already changed.", "r²SCAN+rVV10": -1.04, "HSE06-D3(BJ)": -0.87, "rev-vdW-DF2": -0.96, "RPBE": -0.54, "ωB97M-V": -0.93}], "agreement": {"margin": 0.03, "all methods but RPBE": {"on_each_member's_sign": {"agree": 5, "disagree": 0}, "on_each_pair's_order": {"agree": 9, "disagree": 1}}, "all methods": {"on_each_member's_sign": {"agree": 5, "disagree": 0}, "on_each_pair's_order": {"agree": 5, "disagree": 4, "too_close_to_tell": 1}}, "HSE06-D3(BJ) against r²SCAN+rVV10": {"on_each_member's_sign": {"agree": 5, "disagree": 0}, "on_each_pair's_order": {"agree": 9, "disagree": 1}, "mean_difference": 0.084, "mean_absolute_difference_as_percent_of_the_mean_size": 8.0, "mean_absolute_difference_in_changes_between_members_as_percent_of_their_mean_size": 29.5}, "rev-vdW-DF2 against r²SCAN+rVV10": {"on_each_member's_sign": {"agree": 5, "disagree": 0}, "on_each_pair's_order": {"agree": 10, "disagree": 0}, "mean_difference": 0.1, "mean_absolute_difference_as_percent_of_the_mean_size": 9.5, "mean_absolute_difference_in_changes_between_members_as_percent_of_their_mean_size": 26.2}, "ωB97M-V against r²SCAN+rVV10": {"on_each_member's_sign": {"agree": 3, "disagree": 0}, "on_each_pair's_order": {"agree": 2, "disagree": 0, "too_close_to_tell": 1}, "mean_difference": 0.0867, "mean_absolute_difference_as_percent_of_the_mean_size": 8.3, "mean_absolute_difference_in_changes_between_members_as_percent_of_their_mean_size": 38.9}, "RPBE against r²SCAN+rVV10": {"on_each_member's_sign": {"agree": 5, "disagree": 0}, "on_each_pair's_order": {"agree": 5, "disagree": 4, "too_close_to_tell": 1}, "mean_difference": 0.554, "mean_absolute_difference_as_percent_of_the_mean_size": 52.9, "mean_absolute_difference_in_changes_between_members_as_percent_of_their_mean_size": 90.2}}}, {"quantity": "the reaction energy, in eV", "methods_and_checks": ["Plane-wave PAW DFT on slabs in the DFT code, with no zero-point terms. A learned potential proposed the structures, r²SCAN+rVV10 converged them, and any other method is a single point on those. This sort of step missed our check against measurements. Against 4 measured apparent activation energies, of silanes with silica's OH and of water with Al–CH₃, with zero-point terms added, r²SCAN+rVV10 was off by 0.27 eV on average (31% of their mean size), and too low in 2. On the same structures the error was 0.26 eV (30%) in HSE06-D3(BJ), 0.28 eV (33%) in rev-vdW-DF2, 0.48 eV (56%) in RPBE. Of 5 differences over 0.3 eV between those cases, r²SCAN+rVV10 had the right sign in 3, and was off by 0.45 eV (55%) on average. One reference was measured in supercritical CO₂, and one is our slope through two measured rates. No barrier of a metal precursor, or on a nitride, was checked. As a rough test of energies, one molecule's ligand exchanges in r²SCAN+rVV10 released this share of a whole cycle's measured heat, which includes the film's condensation: 72% for Al₂O₃. RPBE has no dispersion term, so can put a state that dispersion binds, as it does a large adsorbed molecule, far too high. The methods' agreement is therefore also counted without it."], "members": [{"member": "amorphous InGaZnO₄ with 6.9 OH per nm²", "note": "Its own record lists a doubt. Its largest rise ends at a product far above its lowest. It lies at whichever site of one amorphous patch its own search chose, so a difference from another member can be that of their sites.", "r²SCAN+rVV10": 0.44, "HSE06-D3(BJ)": 0.38, "rev-vdW-DF2": 0.3, "RPBE": -0.72, "ωB97M-V": 0.59}, {"member": "hydroxylated bixbyite In₂O₃(111), with 3.4 bridging OH per nm²", "note": "Its own record lists a doubt.", "r²SCAN+rVV10": 1.05, "HSE06-D3(BJ)": 1.04, "rev-vdW-DF2": 0.83, "RPBE": 0.26}, {"member": "hydroxylated rutile SnO₂(110), with 4.7 terminal OH and 4.7 bridging OH per nm²", "note": "Its own record lists a doubt.", "r²SCAN+rVV10": 0.57, "HSE06-D3(BJ)": 0.51, "rev-vdW-DF2": 0.35, "RPBE": -0.3}, {"member": "hydroxylated wurtzite ZnO(0001), with 5.6 bridging OH per nm²", "note": "Its own record lists a doubt.", "r²SCAN+rVV10": 0.72, "HSE06-D3(BJ)": 0.76, "rev-vdW-DF2": 0.57, "RPBE": -0.23, "ωB97M-V": 0.84}, {"member": "hydroxylated β-Ga₂O₃(010), with 5.8 terminal OH and 5.8 bridging OH per nm²", "note": "Its own record lists a doubt.", "r²SCAN+rVV10": 0.14, "HSE06-D3(BJ)": 0.14, "rev-vdW-DF2": -0.08, "RPBE": -1.26, "ωB97M-V": 0.29}], "agreement": {"margin": 0.03, "all methods but RPBE": {"on_each_member's_sign": {"agree": 4, "disagree": 1}, "on_each_pair's_order": {"agree": 10, "disagree": 0}}, "all methods": {"on_each_member's_sign": {"agree": 1, "disagree": 4}, "on_each_pair's_order": {"agree": 10, "disagree": 0}}, "HSE06-D3(BJ) against r²SCAN+rVV10": {"on_each_member's_sign": {"agree": 5, "disagree": 0}, "on_each_pair's_order": {"agree": 10, "disagree": 0}, "mean_difference": -0.018, "mean_absolute_difference_as_percent_of_the_mean_size": 5.8, "mean_absolute_difference_in_changes_between_members_as_percent_of_their_mean_size": 12.4}, "rev-vdW-DF2 against r²SCAN+rVV10": {"on_each_member's_sign": {"agree": 4, "disagree": 1}, "on_each_pair's_order": {"agree": 10, "disagree": 0}, "mean_difference": -0.19, "mean_absolute_difference_as_percent_of_the_mean_size": 32.5, "mean_absolute_difference_in_changes_between_members_as_percent_of_their_mean_size": 11.0}, "ωB97M-V against r²SCAN+rVV10": {"on_each_member's_sign": {"agree": 3, "disagree": 0}, "on_each_pair's_order": {"agree": 3, "disagree": 0}, "mean_difference": 0.14, "mean_absolute_difference_as_percent_of_the_mean_size": 32.3, "mean_absolute_difference_in_changes_between_members_as_percent_of_their_mean_size": 5.2}, "RPBE against r²SCAN+rVV10": {"on_each_member's_sign": {"agree": 1, "disagree": 4}, "on_each_pair's_order": {"agree": 10, "disagree": 0}, "mean_difference": -1.03, "mean_absolute_difference_as_percent_of_the_mean_size": 177.1, "mean_absolute_difference_in_changes_between_members_as_percent_of_their_mean_size": 71.9}}}]}